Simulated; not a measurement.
{"series": "Adatoms on monolayer MoTe₂", "what_changes": "what is put in", "about": "These values are gathered from the members' own records, and the series may have further members that aren't given here. A pair of members is compared in the methods that have both. The methods disagree on it if two put it in opposite orders, each by more than any stated margin, and it's otherwise too close to tell if one is within that margin. Signs are counted likewise. A percentage is null where the mean size is within the margin. Agreement between methods doesn't show that they're right.", "quantities": [{"quantity": "the neutral defect's formation energy, with every element from its own phase, in eV", "methods_and_checks": ["Plane-wave DFT in our DFT code, of single defects or pairs in free-standing monolayers, in cells of 72 to 252 sites at Γ, with no spin–orbit coupling. Each charge's lowest shape and spin was searched for, and charged cells are corrected to a lone defect. HSE06, r²SCAN+rVV10 and rev-vdW-DF2 are relaxed on their own lattices. The screened hybrid, whose exact exchange follows the sheet's screening, is a single point on HSE06's structure. X_Y is X on a site of Y, v a vacancy, ad an adatom and i an interstitial. The levels missed their lab check, by about 15% of the gap against 12 that were measured on substrates, and ordered those no better than chance. HSE06's type of doping was right in 24 of 26 cases. No formation energy was checked against a measurement."], "members": [{"member": "H_ad", "note": "At the charge 0, r²SCAN+rVV10 has another shape or spin than HSE06, and rev-vdW-DF2 starts from that. At the charge 0 the same atoms were 1.0 eV lower as another defect, in HSE06, which isn't counted.", "HSE06": 1.62, "r²SCAN+rVV10": 1.59, "rev-vdW-DF2": 1.59}, {"member": "Li_ad", "note": "In rev-vdW-DF2 a carrier spreads over the cell, unlike in HSE06.", "HSE06": 0.05, "r²SCAN+rVV10": 0.05, "rev-vdW-DF2": 0.15}, {"member": "Be_ad", "note": "At the charge 0, r²SCAN+rVV10 has another shape or spin than HSE06, and rev-vdW-DF2 starts from that. At the charge 0 the same atoms were 1.7 eV lower as another defect, in HSE06, which isn't counted.", "HSE06": 2.62, "r²SCAN+rVV10": 2.61}, {"member": "B_ad", "note": "At the charge 0 the same atoms were 2.2 eV lower as another defect, in HSE06, which isn't counted.", "HSE06": 3.44, "r²SCAN+rVV10": 3.43, "rev-vdW-DF2": 3.43}, {"member": "C_ad", "note": "At the charge 0 the same atoms were 2.0 eV lower as another defect, in HSE06, which isn't counted.", "HSE06": 4.72, "r²SCAN+rVV10": 4.73, "rev-vdW-DF2": 4.76}, {"member": "N_ad", "note": "At the charge 0, r²SCAN+rVV10 has another shape or spin than HSE06, and rev-vdW-DF2 starts from that. At the charge 0 the same atoms were 2.1 eV lower as another defect, in HSE06, which isn't counted.", "HSE06": 4.27, "r²SCAN+rVV10": 3.94, "rev-vdW-DF2": 3.75}, {"member": "O_ad", "note": "At the charge 0 the same atoms were 0.5 eV lower as another defect, in HSE06, which isn't counted.", "HSE06": 0.34, "r²SCAN+rVV10": 0.08}, {"member": "F_ad", "HSE06": -1.15, "r²SCAN+rVV10": -1.38, "rev-vdW-DF2": -1.37}, {"member": "Na_ad", "HSE06": 0.01, "r²SCAN+rVV10": -0.07, "rev-vdW-DF2": 0.08}, {"member": "Mg_ad", "note": "At the charge 0, r²SCAN+rVV10 has another shape or spin than HSE06, and rev-vdW-DF2 starts from that.", "HSE06": 1.39, "r²SCAN+rVV10": 1.47, "rev-vdW-DF2": 1.08}, {"member": "Al_ad", "note": "In rev-vdW-DF2 a carrier spreads over the cell, unlike in HSE06.", "HSE06": 2.08, "r²SCAN+rVV10": 2.27, "rev-vdW-DF2": 1.96}, {"member": "Si_ad", "HSE06": 3.46, "r²SCAN+rVV10": 3.41, "rev-vdW-DF2": 3.26}, {"member": "P_ad", "HSE06": 2.92, "r²SCAN+rVV10": 2.86, "rev-vdW-DF2": 2.83}, {"member": "S_ad", "HSE06": 1.01, "r²SCAN+rVV10": 0.95, "rev-vdW-DF2": 0.97}, {"member": "Cl_ad", "HSE06": 0.22, "r²SCAN+rVV10": -0.09, "rev-vdW-DF2": -0.08}, {"member": "K_ad", "note": "The defect overlaps its images, so this value depends on the cell's size. In r²SCAN+rVV10 it moves by +0.12 eV from Γ to the zone's boundary. In r²SCAN+rVV10, rev-vdW-DF2, r²SCAN+rVV10 in the large cell and r²SCAN+rVV10 in VASP a carrier spreads over the cell, unlike in HSE06.", "HSE06": -0.56, "r²SCAN+rVV10": -0.71, "rev-vdW-DF2": -0.5}, {"member": "Ca_ad", "note": "At the charge 0, r²SCAN+rVV10 has another shape or spin than HSE06, and rev-vdW-DF2 starts from that.", "HSE06": 0.86, "r²SCAN+rVV10": 0.8, "rev-vdW-DF2": 0.87}, {"member": "Sc_ad", "note": "At the charge 0, r²SCAN+rVV10 has another shape or spin than HSE06, and rev-vdW-DF2 starts from that. At the charge 0 the same atoms were 0.8 eV lower as another defect, in HSE06, which isn't counted.", "HSE06": 2.3, "r²SCAN+rVV10": 2.29, "rev-vdW-DF2": 2.38}, {"member": "Ti_ad", "note": "At the charge 0 the same atoms were 2.0 eV lower as another defect, in HSE06, which isn't counted.", "HSE06": 2.7, "r²SCAN+rVV10": 3.03, "rev-vdW-DF2": 3.35}, {"member": "V_ad", "note": "Its reservoir is a metal that HSE06 suits poorly. At the charge 0 the same atoms were 0.2 eV lower as another defect, in HSE06, which isn't counted.", "HSE06": 2.36, "r²SCAN+rVV10": 3.05, "rev-vdW-DF2": 3.53}, {"member": "Cr_ad", "note": "Its reservoir is a metal that HSE06 suits poorly. At the charge 0 the same atoms were 0.4 eV lower as another defect, in HSE06, which isn't counted.", "HSE06": 2.11, "r²SCAN+rVV10": 2.62, "rev-vdW-DF2": 3.23}, {"member": "Mn_ad", "note": "Its reservoir is a metal that HSE06 suits poorly.", "HSE06": 1.88, "r²SCAN+rVV10": 2.43, "rev-vdW-DF2": 3.3}, {"member": "Fe_ad", "note": "Its reservoir is a metal that HSE06 suits poorly. At the charge 0, r²SCAN+rVV10 has another shape or spin than HSE06, and rev-vdW-DF2 starts from that. At the charge 0 the same atoms were 1.2 eV lower as another defect, in HSE06, which isn't counted.", "HSE06": 2.64, "r²SCAN+rVV10": 3.21, "rev-vdW-DF2": 3.17}, {"member": "Co_ad", "note": "Its reservoir is a metal that HSE06 suits poorly. At the charge 0, r²SCAN+rVV10 has another shape or spin than HSE06, and rev-vdW-DF2 starts from that. At the charge 0 the same atoms were 0.7 eV lower as another defect, in HSE06, which isn't counted.", "HSE06": 2.19, "r²SCAN+rVV10": 2.86, "rev-vdW-DF2": 2.8}, {"member": "Ni_ad", "note": "Its reservoir is a metal that HSE06 suits poorly. At the charge 0 the same atoms were 0.8 eV lower as another defect, in HSE06, which isn't counted.", "HSE06": 1.69, "r²SCAN+rVV10": 1.9, "rev-vdW-DF2": 1.76}, {"member": "Cu_ad", "note": "At the charge 0 the same atoms were 0.4 eV lower as another defect, in r²SCAN+rVV10, which isn't counted.", "HSE06": 2.03, "r²SCAN+rVV10": 2.36, "rev-vdW-DF2": 2.24}, {"member": "Zn_ad", "note": "At the charge 0, r²SCAN+rVV10 has another shape or spin than HSE06, and rev-vdW-DF2 starts from that.", "HSE06": 1.13, "r²SCAN+rVV10": 1.47, "rev-vdW-DF2": 0.94}, {"member": "Ga_ad", "HSE06": 1.43, "r²SCAN+rVV10": 1.64, "rev-vdW-DF2": 1.36}, {"member": "Ge_ad", "HSE06": 2.74, "r²SCAN+rVV10": 2.73, "rev-vdW-DF2": 2.54}, {"member": "As_ad", "HSE06": 2.53, "r²SCAN+rVV10": 2.51, "rev-vdW-DF2": 2.5}, {"member": "Se_ad", "HSE06": 0.92, "r²SCAN+rVV10": 0.93, "rev-vdW-DF2": 0.97}, {"member": "Br_ad", "HSE06": 0.33, "r²SCAN+rVV10": 0.3, "rev-vdW-DF2": 0.31}, {"member": "Rb_ad", "note": "The defect overlaps its images, so this value depends on the cell's size. In r²SCAN+rVV10 it moves by +0.13 eV from Γ to the zone's boundary. In r²SCAN+rVV10 and rev-vdW-DF2 a carrier spreads over the cell, unlike in HSE06.", "HSE06": -0.7, "r²SCAN+rVV10": -0.86, "rev-vdW-DF2": -0.62}, {"member": "Sr_ad", "HSE06": 0.54, "r²SCAN+rVV10": 0.48, "rev-vdW-DF2": 0.57}, {"member": "Y_ad", "note": "At the charge 0, r²SCAN+rVV10 has another shape or spin than HSE06, and rev-vdW-DF2 starts from that.", "HSE06": 2.35, "r²SCAN+rVV10": 2.28, "rev-vdW-DF2": 2.33}, {"member": "Zr_ad", "note": "At the charge 0 the same atoms were 3.4 eV lower as another defect, in HSE06, which isn't counted.", "HSE06": 3.72, "r²SCAN+rVV10": 3.8, "rev-vdW-DF2": 4.09}, {"member": "Nb_ad", "note": "At the charge 0 the same atoms were 3.2 eV lower as another defect, in HSE06, which isn't counted.", "HSE06": 4.46, "r²SCAN+rVV10": 4.58, "rev-vdW-DF2": 4.93}, {"member": "Mo_ad", "note": "At the charge 0 the same atoms were 2.7 eV lower as another defect, in HSE06, which isn't counted.", "HSE06": 4.61, "r²SCAN+rVV10": 4.94, "rev-vdW-DF2": 5.56}, {"member": "Ru_ad", "note": "Its reservoir is a metal that HSE06 suits poorly. At the charge 0 the same atoms were 1.2 eV lower as another defect, in HSE06, which isn't counted.", "HSE06": 3.42, "r²SCAN+rVV10": 3.96, "rev-vdW-DF2": 4.13}, {"member": "Rh_ad", "note": "Its reservoir is a metal that HSE06 suits poorly. At the charge 0 the same atoms were 0.3 eV lower as another defect, in HSE06, which isn't counted.", "HSE06": 2.11, "r²SCAN+rVV10": 2.71, "rev-vdW-DF2": 2.72}, {"member": "Pd_ad", "note": "Its reservoir is a metal that HSE06 suits poorly.", "HSE06": 1.01, "r²SCAN+rVV10": 1.54, "rev-vdW-DF2": 1.49}, {"member": "Cd_ad", "note": "At the charge 0, r²SCAN+rVV10 has another shape or spin than HSE06, and rev-vdW-DF2 starts from that.", "HSE06": 0.82, "r²SCAN+rVV10": 1.08, "rev-vdW-DF2": 0.67}, {"member": "In_ad", "HSE06": 1.21, "r²SCAN+rVV10": 1.31, "rev-vdW-DF2": 1.19}, {"member": "Sn_ad", "HSE06": 2.31, "r²SCAN+rVV10": 2.26, "rev-vdW-DF2": 2.11}, {"member": "Sb_ad", "HSE06": 2.41, "r²SCAN+rVV10": 2.39, "rev-vdW-DF2": 2.35}, {"member": "Te_ad", "HSE06": 1.12, "r²SCAN+rVV10": 1.15, "rev-vdW-DF2": 1.17}, {"member": "I_ad", "HSE06": 0.55, "r²SCAN+rVV10": 0.54, "rev-vdW-DF2": 0.54}, {"member": "Cs_ad", "note": "The defect overlaps its images, so this value depends on the cell's size. In r²SCAN+rVV10 it moves by +0.13 eV from Γ to the zone's boundary. In r²SCAN+rVV10 and rev-vdW-DF2 a carrier spreads over the cell, unlike in HSE06.", "HSE06": -0.93, "r²SCAN+rVV10": -1.11, "rev-vdW-DF2": -0.85}, {"member": "Ba_ad", "HSE06": 0.0, "r²SCAN+rVV10": -0.01, "rev-vdW-DF2": 0.28}, {"member": "La_ad", "HSE06": 1.57, "r²SCAN+rVV10": 1.58, "rev-vdW-DF2": 1.9}, {"member": "Lu_ad", "HSE06": 2.4, "r²SCAN+rVV10": 2.69, "rev-vdW-DF2": 2.44}, {"member": "Hf_ad", "note": "At the charge 0 the same atoms were 4.0 eV lower as another defect, in HSE06, which isn't counted.", "HSE06": 4.52, "r²SCAN+rVV10": 4.53, "rev-vdW-DF2": 4.55}, {"member": "Ta_ad", "note": "At the charge 0 the same atoms were 4.2 eV lower as another defect, in HSE06, which isn't counted.", "HSE06": 5.79, "r²SCAN+rVV10": 5.85, "rev-vdW-DF2": 6.01}, {"member": "W_ad", "note": "At the charge 0 the same atoms were 4.1 eV lower as another defect, in HSE06, which isn't counted.", "HSE06": 6.58, "r²SCAN+rVV10": 6.7, "rev-vdW-DF2": 6.97}, {"member": "Re_ad", "note": "Its reservoir is a metal that HSE06 suits poorly. At the charge 0 the same atoms were 3.4 eV lower as another defect, in HSE06, which isn't counted.", "HSE06": 6.28, "r²SCAN+rVV10": 6.45, "rev-vdW-DF2": 6.52}, {"member": "Os_ad", "note": "Its reservoir is a metal that HSE06 suits poorly. At the charge 0 the same atoms were 2.6 eV lower as another defect, in HSE06, which isn't counted.", "HSE06": 5.41, "r²SCAN+rVV10": 5.68, "rev-vdW-DF2": 5.66}, {"member": "Ir_ad", "note": "Its reservoir is a metal that HSE06 suits poorly. At the charge 0 the same atoms were 1.0 eV lower as another defect, in HSE06, which isn't counted.", "HSE06": 3.75, "r²SCAN+rVV10": 4.11, "rev-vdW-DF2": 4.02}, {"member": "Pt_ad", "note": "Its reservoir is a metal that HSE06 suits poorly. At the charge 0 the same atoms were 0.1 eV lower as another defect, in HSE06, which isn't counted.", "HSE06": 2.03, "r²SCAN+rVV10": 2.47, "rev-vdW-DF2": 2.36}, {"member": "Au_ad", "HSE06": 2.12, "r²SCAN+rVV10": 2.43, "rev-vdW-DF2": 2.1}, {"member": "Tl_ad", "HSE06": 0.82, "r²SCAN+rVV10": 0.98, "rev-vdW-DF2": 0.95}, {"member": "Pb_ad", "HSE06": 1.99, "r²SCAN+rVV10": 1.97, "rev-vdW-DF2": 2.0}, {"member": "Bi_ad", "HSE06": 2.19, "r²SCAN+rVV10": 2.17, "rev-vdW-DF2": 2.32}]}, {"quantity": "the (+1/0) level, in eV above the middle of each method's own gap", "methods_and_checks": ["Plane-wave DFT in our DFT code, of single defects or pairs in free-standing monolayers, in cells of 72 to 252 sites at Γ, with no spin–orbit coupling. Each charge's lowest shape and spin was searched for, and charged cells are corrected to a lone defect. HSE06, r²SCAN+rVV10 and rev-vdW-DF2 are relaxed on their own lattices. The screened hybrid, whose exact exchange follows the sheet's screening, is a single point on HSE06's structure. X_Y is X on a site of Y, v a vacancy, ad an adatom and i an interstitial. The levels missed their lab check, by about 15% of the gap against 12 that were measured on substrates, and ordered those no better than chance. HSE06's type of doping was right in 24 of 26 cases. No formation energy was checked against a measurement."], "members": [{"member": "H_ad", "note": "HSE06's gap is 1.57 eV. At the charge 0, r²SCAN+rVV10 has another shape or spin than HSE06, and rev-vdW-DF2 starts from that. At the charge +1 the same atoms were 0.9 eV lower as another defect, in r²SCAN+rVV10's rough search, which isn't counted. At the charge 0 the same atoms were 1.0 eV lower as another defect, in HSE06, which isn't counted.", "HSE06": 0.12, "screened hybrid": 0.18, "r²SCAN+rVV10": 0.14, "rev-vdW-DF2": 0.14}, {"member": "Li_ad", "note": "HSE06's gap is 1.57 eV. In rev-vdW-DF2 a carrier spreads over the cell, unlike in HSE06.", "HSE06": 0.17, "screened hybrid": 0.27, "r²SCAN+rVV10": 0.25, "rev-vdW-DF2": 0.26}, {"member": "Be_ad", "note": "HSE06's gap is 1.57 eV. At the charge 0, r²SCAN+rVV10 has another shape or spin than HSE06, and rev-vdW-DF2 starts from that. At the charge 0 the same atoms were 1.7 eV lower as another defect, in HSE06, which isn't counted.", "HSE06": 0.05, "screened hybrid": 0.18, "r²SCAN+rVV10": 0.12}, {"member": "B_ad", "note": "HSE06's gap is 1.57 eV. At the charge +1 the same atoms were 1.9 eV lower as another defect, in r²SCAN+rVV10's rough search, which isn't counted. At the charge 0 the same atoms were 2.2 eV lower as another defect, in HSE06, which isn't counted.", "HSE06": -0.08, "r²SCAN+rVV10": -0.01, "rev-vdW-DF2": 0.05}, {"member": "C_ad", "note": "HSE06's gap is 1.57 eV. At the charge 0 the same atoms were 2.0 eV lower as another defect, in HSE06, which isn't counted.", "HSE06": -0.24, "screened hybrid": -0.19, "r²SCAN+rVV10": -0.18, "rev-vdW-DF2": -0.07}, {"member": "N_ad", "note": "HSE06's gap is 1.57 eV. At the charge 0, r²SCAN+rVV10 has another shape or spin than HSE06, and rev-vdW-DF2 starts from that. At the charge +1 the same atoms were 2.0 eV lower as another defect, in r²SCAN+rVV10's rough search, which isn't counted. At the charge 0 the same atoms were 2.1 eV lower as another defect, in HSE06, which isn't counted.", "HSE06": -0.21, "screened hybrid": -0.19, "r²SCAN+rVV10": -0.29, "rev-vdW-DF2": -0.42}, {"member": "O_ad", "note": "No such level was found in or near the gap."}, {"member": "F_ad", "note": "HSE06's gap is 1.57 eV.", "HSE06": -0.29, "screened hybrid": -0.35, "r²SCAN+rVV10": -0.31, "rev-vdW-DF2": -0.36}, {"member": "Na_ad", "note": "HSE06's gap is 1.57 eV. In r²SCAN+rVV10 with spin–orbit coupling a carrier spreads over the cell, unlike in HSE06.", "HSE06": 0.19, "screened hybrid": 0.29, "r²SCAN+rVV10": 0.27, "rev-vdW-DF2": 0.26}, {"member": "Mg_ad", "note": "HSE06's gap is 1.57 eV. At the charge 0, r²SCAN+rVV10 has another shape or spin than HSE06, and rev-vdW-DF2 starts from that.", "HSE06": -0.18, "r²SCAN+rVV10": -0.01, "rev-vdW-DF2": -0.33}, {"member": "Al_ad", "note": "HSE06's gap is 1.57 eV. In rev-vdW-DF2 a carrier spreads over the cell, unlike in HSE06.", "HSE06": 0.14, "screened hybrid": 0.23, "r²SCAN+rVV10": 0.22, "rev-vdW-DF2": 0.25}, {"member": "Si_ad", "note": "HSE06's gap is 1.57 eV.", "HSE06": -0.03, "screened hybrid": -0.12, "rev-vdW-DF2": 0.03}, {"member": "P_ad", "note": "HSE06's gap is 1.57 eV.", "HSE06": -0.6, "screened hybrid": -0.61, "r²SCAN+rVV10": -0.59, "rev-vdW-DF2": -0.58}, {"member": "S_ad", "note": "No such level was found in or near the gap."}, {"member": "Cl_ad", "note": "HSE06's gap is 1.57 eV.", "HSE06": -0.4, "screened hybrid": -0.45, "r²SCAN+rVV10": -0.4, "rev-vdW-DF2": -0.45}, {"member": "K_ad", "note": "HSE06's gap is 1.57 eV. The defect overlaps its images, so this value depends on the cell's size. In r²SCAN+rVV10 it moves by +0.12 eV from Γ to the zone's boundary. In r²SCAN+rVV10, rev-vdW-DF2, r²SCAN+rVV10 with spin–orbit coupling, r²SCAN+rVV10 in the large cell and r²SCAN+rVV10 in VASP a carrier spreads over the cell, unlike in HSE06.", "HSE06": 0.22, "screened hybrid": 0.32, "r²SCAN+rVV10": 0.29, "rev-vdW-DF2": 0.29}, {"member": "Ca_ad", "note": "HSE06's gap is 1.57 eV. At the charge 0, r²SCAN+rVV10 has another shape or spin than HSE06, and rev-vdW-DF2 starts from that.", "HSE06": 0.12, "screened hybrid": 0.2, "r²SCAN+rVV10": 0.19, "rev-vdW-DF2": 0.25}, {"member": "Sc_ad", "note": "HSE06's gap is 1.57 eV. At the charge 0, r²SCAN+rVV10 has another shape or spin than HSE06, and rev-vdW-DF2 starts from that. At the charge 0 the same atoms were 0.8 eV lower as another defect, in HSE06, which isn't counted.", "HSE06": 0.1, "screened hybrid": 0.38, "r²SCAN+rVV10": 0.18, "rev-vdW-DF2": 0.06}, {"member": "Ti_ad", "note": "HSE06's gap is 1.57 eV. At the charge +1 the same atoms were 0.4 eV lower as another defect, in r²SCAN+rVV10's rough search, which isn't counted. At the charge 0 the same atoms were 2.0 eV lower as another defect, in HSE06, which isn't counted.", "HSE06": 0.13, "screened hybrid": 0.18, "r²SCAN+rVV10": 0.11}, {"member": "V_ad", "note": "HSE06's gap is 1.57 eV. At the charge 0 the same atoms were 0.2 eV lower as another defect, in HSE06, which isn't counted.", "HSE06": 0.13, "screened hybrid": 0.04, "r²SCAN+rVV10": -0.06, "rev-vdW-DF2": -0.19}, {"member": "Cr_ad", "note": "HSE06's gap is 1.57 eV. At the charge 0 the same atoms were 0.4 eV lower as another defect, in HSE06, which isn't counted.", "HSE06": 0.1, "screened hybrid": 0.03, "rev-vdW-DF2": -0.01}, {"member": "Mn_ad", "note": "HSE06's gap is 1.57 eV.", "HSE06": 0.12, "screened hybrid": 0.22, "r²SCAN+rVV10": 0.2, "rev-vdW-DF2": 0.07}, {"member": "Fe_ad", "note": "HSE06's gap is 1.57 eV. At the charge 0, r²SCAN+rVV10 has another shape or spin than HSE06, and rev-vdW-DF2 starts from that. At the charge 0 the same atoms were 1.2 eV lower as another defect, in HSE06, which isn't counted.", "HSE06": 0.12, "screened hybrid": 0.07, "r²SCAN+rVV10": -0.08, "rev-vdW-DF2": -0.33}, {"member": "Co_ad", "note": "HSE06's gap is 1.57 eV. At the charge 0, r²SCAN+rVV10 has another shape or spin than HSE06, and rev-vdW-DF2 starts from that. At the charge 0 the same atoms were 0.7 eV lower as another defect, in HSE06, which isn't counted.", "HSE06": 0.07, "screened hybrid": 0.13, "r²SCAN+rVV10": -0.06, "rev-vdW-DF2": -0.45}, {"member": "Ni_ad", "note": "HSE06's gap is 1.57 eV. At the charge 0 the same atoms were 0.8 eV lower as another defect, in HSE06, which isn't counted.", "HSE06": -0.31, "screened hybrid": -0.74, "r²SCAN+rVV10": -0.8}, {"member": "Cu_ad", "note": "HSE06's gap is 1.57 eV. At the charge 0 the same atoms were 0.4 eV lower as another defect, in r²SCAN+rVV10, which isn't counted.", "HSE06": 0.12, "screened hybrid": 0.13, "r²SCAN+rVV10": 0.12, "rev-vdW-DF2": 0.05}, {"member": "Zn_ad", "note": "HSE06's gap is 1.57 eV. At the charge +1, r²SCAN+rVV10 has another shape or spin than HSE06, and rev-vdW-DF2 starts from that. At the charge 0, r²SCAN+rVV10 has another shape or spin than HSE06, and rev-vdW-DF2 starts from that. At the charge +1 the carrier is lower when spread over the cell in HSE06, where a higher state that holds it is counted.", "HSE06": -1.01, "screened hybrid": -0.9, "r²SCAN+rVV10": -0.81}, {"member": "Ga_ad", "note": "HSE06's gap is 1.57 eV.", "HSE06": 0.15, "screened hybrid": 0.24, "r²SCAN+rVV10": 0.23, "rev-vdW-DF2": 0.24}, {"member": "Ge_ad", "note": "HSE06's gap is 1.57 eV. At the charge +1, r²SCAN+rVV10 has another shape or spin than HSE06, and rev-vdW-DF2 starts from that.", "HSE06": -0.18, "screened hybrid": -0.23, "r²SCAN+rVV10": -0.17, "rev-vdW-DF2": -0.1}, {"member": "As_ad", "note": "HSE06's gap is 1.57 eV.", "HSE06": -0.51, "screened hybrid": -0.53, "r²SCAN+rVV10": -0.52, "rev-vdW-DF2": -0.54}, {"member": "Se_ad", "note": "No such level was found in or near the gap."}, {"member": "Br_ad", "note": "HSE06's gap is 1.57 eV.", "HSE06": -0.5, "screened hybrid": -0.54, "r²SCAN+rVV10": -0.48, "rev-vdW-DF2": -0.51}, {"member": "Rb_ad", "note": "HSE06's gap is 1.57 eV. The defect overlaps its images, so this value depends on the cell's size. In r²SCAN+rVV10 it moves by +0.13 eV from Γ to the zone's boundary. In r²SCAN+rVV10, rev-vdW-DF2 and r²SCAN+rVV10 with spin–orbit coupling a carrier spreads over the cell, unlike in HSE06.", "HSE06": 0.23, "screened hybrid": 0.32, "r²SCAN+rVV10": 0.29, "rev-vdW-DF2": 0.29}, {"member": "Sr_ad", "note": "HSE06's gap is 1.57 eV.", "HSE06": 0.13, "screened hybrid": 0.21, "r²SCAN+rVV10": 0.2, "rev-vdW-DF2": 0.22}, {"member": "Y_ad", "note": "HSE06's gap is 1.57 eV. At the charge 0, r²SCAN+rVV10 has another shape or spin than HSE06, and rev-vdW-DF2 starts from that.", "HSE06": 0.05, "screened hybrid": 0.17, "r²SCAN+rVV10": 0.13, "rev-vdW-DF2": 0.04}, {"member": "Zr_ad", "note": "HSE06's gap is 1.57 eV. At the charge +1 the same atoms were 1.1 eV lower as another defect, in HSE06, which isn't counted. At the charge 0 the same atoms were 3.4 eV lower as another defect, in HSE06, which isn't counted.", "HSE06": 0.08, "screened hybrid": 0.25, "r²SCAN+rVV10": 0.19, "rev-vdW-DF2": 0.19}, {"member": "Nb_ad", "note": "HSE06's gap is 1.57 eV. At the charge 0 the same atoms were 3.2 eV lower as another defect, in HSE06, which isn't counted.", "HSE06": -0.06, "screened hybrid": -0.1, "r²SCAN+rVV10": -0.14, "rev-vdW-DF2": -0.17}, {"member": "Mo_ad", "note": "HSE06's gap is 1.57 eV. At the charge 0 the same atoms were 2.7 eV lower as another defect, in HSE06, which isn't counted.", "HSE06": 0.06, "screened hybrid": -0.03, "rev-vdW-DF2": 0.05}, {"member": "Ru_ad", "note": "HSE06's gap is 1.57 eV. At the charge 0 the same atoms were 1.2 eV lower as another defect, in HSE06, which isn't counted.", "HSE06": -0.24, "screened hybrid": -0.35, "r²SCAN+rVV10": -0.41, "rev-vdW-DF2": -0.51}, {"member": "Rh_ad", "note": "HSE06's gap is 1.57 eV. At the charge +1 the same atoms were 0.9 eV lower as another defect, in r²SCAN+rVV10's rough search, which isn't counted. At the charge 0 the same atoms were 0.3 eV lower as another defect, in HSE06, which isn't counted.", "HSE06": -0.59, "screened hybrid": -0.61, "r²SCAN+rVV10": -0.61, "rev-vdW-DF2": -0.65}, {"member": "Pd_ad", "note": "No such level was found in or near the gap."}, {"member": "Cd_ad", "note": "HSE06's gap is 1.57 eV. At the charge 0, r²SCAN+rVV10 has another shape or spin than HSE06, and rev-vdW-DF2 starts from that. At the charge +1 the carrier is lower when spread over the cell in HSE06, where a higher state that holds it is counted.", "HSE06": -1.04, "screened hybrid": -0.94, "r²SCAN+rVV10": -0.85}, {"member": "In_ad", "note": "HSE06's gap is 1.57 eV.", "HSE06": 0.17, "screened hybrid": 0.23, "r²SCAN+rVV10": 0.22, "rev-vdW-DF2": 0.24}, {"member": "Sn_ad", "note": "HSE06's gap is 1.57 eV.", "HSE06": -0.12, "screened hybrid": -0.18, "r²SCAN+rVV10": -0.14, "rev-vdW-DF2": -0.11}, {"member": "Sb_ad", "note": "HSE06's gap is 1.57 eV.", "HSE06": -0.39, "screened hybrid": -0.39, "r²SCAN+rVV10": -0.38, "rev-vdW-DF2": -0.46}, {"member": "Te_ad", "note": "No such level was found in or near the gap."}, {"member": "I_ad", "note": "HSE06's gap is 1.57 eV.", "HSE06": -0.59, "screened hybrid": -0.63, "r²SCAN+rVV10": -0.55, "rev-vdW-DF2": -0.56}, {"member": "Cs_ad", "note": "HSE06's gap is 1.57 eV. The defect overlaps its images, so this value depends on the cell's size. In r²SCAN+rVV10 it moves by +0.13 eV from Γ to the zone's boundary. In r²SCAN+rVV10, rev-vdW-DF2 and r²SCAN+rVV10 with spin–orbit coupling a carrier spreads over the cell, unlike in HSE06.", "HSE06": 0.23, "screened hybrid": 0.33, "r²SCAN+rVV10": 0.29, "rev-vdW-DF2": 0.29}, {"member": "Ba_ad", "note": "HSE06's gap is 1.57 eV.", "HSE06": 0.15, "screened hybrid": 0.22, "r²SCAN+rVV10": 0.19, "rev-vdW-DF2": 0.18}, {"member": "La_ad", "note": "HSE06's gap is 1.57 eV.", "HSE06": 0.14, "screened hybrid": 0.23, "r²SCAN+rVV10": 0.2, "rev-vdW-DF2": 0.21}, {"member": "Lu_ad", "note": "HSE06's gap is 1.57 eV.", "HSE06": 0.1, "screened hybrid": 0.15, "r²SCAN+rVV10": 0.15, "rev-vdW-DF2": 0.18}, {"member": "Hf_ad", "note": "HSE06's gap is 1.57 eV. At the charge 0 the same atoms were 4.0 eV lower as another defect, in HSE06, which isn't counted.", "HSE06": 0.1, "screened hybrid": 0.18, "r²SCAN+rVV10": 0.14, "rev-vdW-DF2": 0.07}, {"member": "Ta_ad", "note": "HSE06's gap is 1.57 eV. At the charge +1, r²SCAN+rVV10 has another shape or spin than HSE06, and rev-vdW-DF2 starts from that. At the charge 0 the same atoms were 4.2 eV lower as another defect, in HSE06, which isn't counted.", "HSE06": -0.16, "screened hybrid": -0.17, "r²SCAN+rVV10": -0.24, "rev-vdW-DF2": -0.24}, {"member": "W_ad", "note": "HSE06's gap is 1.57 eV. At the charge 0 the same atoms were 4.1 eV lower as another defect, in HSE06, which isn't counted.", "HSE06": -0.24, "screened hybrid": -0.35, "r²SCAN+rVV10": -0.3, "rev-vdW-DF2": -0.19}, {"member": "Re_ad", "note": "HSE06's gap is 1.57 eV. At the charge 0 the same atoms were 3.4 eV lower as another defect, in HSE06, which isn't counted.", "HSE06": -0.07, "screened hybrid": -0.16, "r²SCAN+rVV10": -0.32, "rev-vdW-DF2": -0.72}, {"member": "Os_ad", "note": "HSE06's gap is 1.57 eV. At the charge +1 the same atoms were 1.0 eV lower as another defect, in r²SCAN+rVV10's rough search, which isn't counted. At the charge 0 the same atoms were 2.6 eV lower as another defect, in HSE06, which isn't counted.", "HSE06": -0.52, "screened hybrid": -0.58, "r²SCAN+rVV10": -0.63, "rev-vdW-DF2": -0.66}, {"member": "Ir_ad", "note": "HSE06's gap is 1.57 eV. At the charge 0 the same atoms were 1.0 eV lower as another defect, in HSE06, which isn't counted.", "HSE06": -0.58, "screened hybrid": -0.55, "r²SCAN+rVV10": -0.57, "rev-vdW-DF2": -0.62}, {"member": "Pt_ad", "note": "No such level was found in or near the gap."}, {"member": "Au_ad", "note": "HSE06's gap is 1.57 eV.", "HSE06": -0.48, "screened hybrid": -0.51, "r²SCAN+rVV10": -0.48, "rev-vdW-DF2": -0.52}, {"member": "Tl_ad", "note": "HSE06's gap is 1.57 eV.", "HSE06": 0.15, "screened hybrid": 0.25, "r²SCAN+rVV10": 0.23, "rev-vdW-DF2": 0.24}, {"member": "Pb_ad", "note": "HSE06's gap is 1.57 eV.", "HSE06": -0.08, "screened hybrid": -0.14, "r²SCAN+rVV10": -0.09, "rev-vdW-DF2": -0.09}, {"member": "Bi_ad", "note": "HSE06's gap is 1.57 eV.", "HSE06": -0.41, "screened hybrid": -0.44, "r²SCAN+rVV10": -0.38, "rev-vdW-DF2": -0.34}]}, {"quantity": "the (0/-1) level, in eV above the middle of each method's own gap", "methods_and_checks": ["Plane-wave DFT in our DFT code, of single defects or pairs in free-standing monolayers, in cells of 72 to 252 sites at Γ, with no spin–orbit coupling. Each charge's lowest shape and spin was searched for, and charged cells are corrected to a lone defect. HSE06, r²SCAN+rVV10 and rev-vdW-DF2 are relaxed on their own lattices. The screened hybrid, whose exact exchange follows the sheet's screening, is a single point on HSE06's structure. X_Y is X on a site of Y, v a vacancy, ad an adatom and i an interstitial. The levels missed their lab check, by about 15% of the gap against 12 that were measured on substrates, and ordered those no better than chance. HSE06's type of doping was right in 24 of 26 cases. No formation energy was checked against a measurement."], "members": [{"member": "H_ad", "note": "HSE06's gap is 1.57 eV. At the charge 0, r²SCAN+rVV10 has another shape or spin than HSE06, and rev-vdW-DF2 starts from that. At the charge -1, r²SCAN+rVV10 has another shape or spin than HSE06, and rev-vdW-DF2 starts from that. At the charge 0 the same atoms were 1.0 eV lower as another defect, in HSE06, which isn't counted. At the charge -1 the same atoms were 0.6 eV lower as another defect, in r²SCAN+rVV10's rough search, which isn't counted.", "HSE06": 0.56, "screened hybrid": 0.65, "r²SCAN+rVV10": 0.59, "rev-vdW-DF2": 0.47}, {"member": "Li_ad", "note": "HSE06's gap is 1.57 eV. In HSE06 and the screened hybrid the perfect sheet's own level for trapped electrons is deeper than this one or within 0.2 eV of it, so in this step the defect holds them little better, if at all. In rev-vdW-DF2 a carrier spreads over the cell, unlike in HSE06. At the charge -1 the carrier is lower when spread over the cell in r²SCAN+rVV10, where a higher state that holds it is counted.", "HSE06": 0.76, "screened hybrid": 0.86, "r²SCAN+rVV10": 0.93, "rev-vdW-DF2": 0.86}, {"member": "Be_ad", "note": "HSE06's gap is 1.57 eV. At the charge 0, r²SCAN+rVV10 has another shape or spin than HSE06, and rev-vdW-DF2 starts from that. At the charge 0 the same atoms were 1.7 eV lower as another defect, in HSE06, which isn't counted.", "HSE06": 0.65, "screened hybrid": 0.69, "r²SCAN+rVV10": 0.73}, {"member": "B_ad", "note": "HSE06's gap is 1.57 eV. At the charge 0 the same atoms were 2.2 eV lower as another defect, in HSE06, which isn't counted. At the charge -1 the same atoms were 1.5 eV lower as another defect, in r²SCAN+rVV10's rough search, which isn't counted.", "HSE06": 0.63, "screened hybrid": 0.65, "r²SCAN+rVV10": 0.65, "rev-vdW-DF2": 0.71}, {"member": "C_ad", "note": "HSE06's gap is 1.57 eV. In HSE06 and the screened hybrid the perfect sheet's own level for trapped electrons is deeper than this one or within 0.2 eV of it, so in this step the defect holds them little better, if at all. At the charge 0 the same atoms were 2.0 eV lower as another defect, in HSE06, which isn't counted. At the charge -1 the same atoms were 1.8 eV lower as another defect, in r²SCAN+rVV10, which isn't counted. In HSE06 the charge -1 is never the lowest (negative U).", "HSE06": 1.01, "screened hybrid": 1.07}, {"member": "N_ad", "note": "HSE06's gap is 1.57 eV. At the charge 0, r²SCAN+rVV10 has another shape or spin than HSE06, and rev-vdW-DF2 starts from that. At the charge 0 the same atoms were 2.1 eV lower as another defect, in HSE06, which isn't counted.", "HSE06": 0.47, "screened hybrid": 0.42, "r²SCAN+rVV10": 0.37, "rev-vdW-DF2": 0.34}, {"member": "O_ad", "note": "HSE06's gap is 1.57 eV. In HSE06 and the screened hybrid the perfect sheet's own level for trapped electrons is deeper than this one or within 0.2 eV of it, so in this step the defect holds them little better, if at all. At the charge 0 the same atoms were 0.5 eV lower as another defect, in HSE06, which isn't counted. At the charge -1 the same atoms were 0.8 eV lower as another defect, in r²SCAN+rVV10's rough search, which isn't counted.", "HSE06": 0.7, "screened hybrid": 0.79, "r²SCAN+rVV10": 0.76}, {"member": "F_ad", "note": "HSE06's gap is 1.57 eV.", "HSE06": -0.13, "screened hybrid": -0.11, "r²SCAN+rVV10": -0.11, "rev-vdW-DF2": -0.2}, {"member": "Na_ad", "note": "HSE06's gap is 1.57 eV. In HSE06 and the screened hybrid the perfect sheet's own level for trapped electrons is deeper than this one or within 0.2 eV of it, so in this step the defect holds them little better, if at all. In r²SCAN+rVV10 with spin–orbit coupling a carrier spreads over the cell, unlike in HSE06. At the charge -1, r²SCAN+rVV10 has another shape or spin than HSE06, and rev-vdW-DF2 starts from that.", "HSE06": 0.75, "screened hybrid": 0.84, "r²SCAN+rVV10": 0.82}, {"member": "Mg_ad", "note": "HSE06's gap is 1.57 eV. In HSE06 and the screened hybrid the perfect sheet's own level for trapped electrons is deeper than this one or within 0.2 eV of it, so in this step the defect holds them little better, if at all. At the charge 0, r²SCAN+rVV10 has another shape or spin than HSE06, and rev-vdW-DF2 starts from that. At the charge -1, r²SCAN+rVV10 has another shape or spin than HSE06, and rev-vdW-DF2 starts from that. At the charge -1 the carrier is lower when spread over the cell in r²SCAN+rVV10, where a higher state that holds it is counted.", "HSE06": 0.83, "screened hybrid": 0.9, "r²SCAN+rVV10": 0.86}, {"member": "Al_ad", "note": "HSE06's gap is 1.57 eV. In HSE06 and the screened hybrid the perfect sheet's own level for trapped electrons is deeper than this one or within 0.2 eV of it, so in this step the defect holds them little better, if at all. At the charge -1, r²SCAN+rVV10 has another shape or spin than HSE06, and rev-vdW-DF2 starts from that.", "HSE06": 0.67, "screened hybrid": 0.77, "r²SCAN+rVV10": 0.75}, {"member": "Si_ad", "note": "HSE06's gap is 1.57 eV. In the screened hybrid the perfect sheet's own level for trapped electrons is deeper than this one or within 0.2 eV of it, so in this step the defect holds them little better, if at all.", "HSE06": 0.54, "screened hybrid": 0.84, "r²SCAN+rVV10": 0.76, "rev-vdW-DF2": 0.85}, {"member": "P_ad", "note": "HSE06's gap is 1.57 eV.", "HSE06": 0.55, "screened hybrid": 0.51, "r²SCAN+rVV10": 0.49, "rev-vdW-DF2": 0.34}, {"member": "S_ad", "note": "HSE06's gap is 1.57 eV. In HSE06 and the screened hybrid the perfect sheet's own level for trapped electrons is deeper than this one or within 0.2 eV of it, so in this step the defect holds them little better, if at all.", "HSE06": 0.72, "screened hybrid": 0.8, "r²SCAN+rVV10": 0.78}, {"member": "Cl_ad", "note": "HSE06's gap is 1.57 eV.", "HSE06": -0.18, "screened hybrid": -0.17, "r²SCAN+rVV10": -0.15, "rev-vdW-DF2": -0.21}, {"member": "K_ad", "note": "HSE06's gap is 1.57 eV. In HSE06 and the screened hybrid the perfect sheet's own level for trapped electrons is deeper than this one or within 0.2 eV of it, so in this step the defect holds them little better, if at all. In r²SCAN+rVV10, rev-vdW-DF2, r²SCAN+rVV10 with spin–orbit coupling, r²SCAN+rVV10 in the large cell and r²SCAN+rVV10 in VASP a carrier spreads over the cell, unlike in HSE06. At the charge -1, r²SCAN+rVV10 has another shape or spin than HSE06, and rev-vdW-DF2 starts from that.", "HSE06": 0.78, "screened hybrid": 0.87, "r²SCAN+rVV10": 0.85, "rev-vdW-DF2": 0.91}, {"member": "Ca_ad", "note": "HSE06's gap is 1.57 eV. In HSE06 and the screened hybrid the perfect sheet's own level for trapped electrons is deeper than this one or within 0.2 eV of it, so in this step the defect holds them little better, if at all. At the charge 0, r²SCAN+rVV10 has another shape or spin than HSE06, and rev-vdW-DF2 starts from that.", "HSE06": 0.75, "screened hybrid": 0.78, "r²SCAN+rVV10": 0.78, "rev-vdW-DF2": 0.79}, {"member": "Sc_ad", "note": "HSE06's gap is 1.57 eV. In HSE06 the perfect sheet's own level for trapped electrons is deeper than this one or within 0.2 eV of it, so in this step the defect holds them little better, if at all. At the charge 0, r²SCAN+rVV10 has another shape or spin than HSE06, and rev-vdW-DF2 starts from that. At the charge -1, r²SCAN+rVV10 has another shape or spin than HSE06, and rev-vdW-DF2 starts from that. At the charge 0 the same atoms were 0.8 eV lower as another defect, in HSE06, which isn't counted.", "HSE06": 0.72, "screened hybrid": 0.69, "r²SCAN+rVV10": 0.8}, {"member": "Ti_ad", "note": "HSE06's gap is 1.57 eV. In the screened hybrid the perfect sheet's own level for trapped electrons is deeper than this one or within 0.2 eV of it, so in this step the defect holds them little better, if at all. At the charge -1, r²SCAN+rVV10 has another shape or spin than HSE06, and rev-vdW-DF2 starts from that. At the charge 0 the same atoms were 2.0 eV lower as another defect, in HSE06, which isn't counted. At the charge -1 the same atoms were 1.6 eV lower as another defect, in r²SCAN+rVV10's rough search, which isn't counted.", "HSE06": 0.64, "screened hybrid": 0.75, "r²SCAN+rVV10": 0.77}, {"member": "V_ad", "note": "HSE06's gap is 1.57 eV. In the screened hybrid the perfect sheet's own level for trapped electrons is deeper than this one or within 0.2 eV of it, so in this step the defect holds them little better, if at all. At the charge 0 the same atoms were 0.2 eV lower as another defect, in HSE06, which isn't counted.", "HSE06": 0.63, "screened hybrid": 0.83, "r²SCAN+rVV10": 0.8}, {"member": "Cr_ad", "note": "HSE06's gap is 1.57 eV. In HSE06 and the screened hybrid the perfect sheet's own level for trapped electrons is deeper than this one or within 0.2 eV of it, so in this step the defect holds them little better, if at all. At the charge -1 the carrier is lower when spread over the cell in r²SCAN+rVV10, where a higher state that holds it is counted. At the charge 0 the same atoms were 0.4 eV lower as another defect, in HSE06, which isn't counted.", "HSE06": 0.82, "screened hybrid": 1.03, "r²SCAN+rVV10": 1.0}, {"member": "Mn_ad", "note": "HSE06's gap is 1.57 eV. In HSE06 and the screened hybrid the perfect sheet's own level for trapped electrons is deeper than this one or within 0.2 eV of it, so in this step the defect holds them little better, if at all.", "screened hybrid": 0.75, "r²SCAN+rVV10": 0.73}, {"member": "Fe_ad", "note": "HSE06's gap is 1.57 eV. In HSE06 and the screened hybrid the perfect sheet's own level for trapped electrons is deeper than this one or within 0.2 eV of it, so in this step the defect holds them little better, if at all. At the charge 0, r²SCAN+rVV10 has another shape or spin than HSE06, and rev-vdW-DF2 starts from that. At the charge -1, r²SCAN+rVV10 has another shape or spin than HSE06, and rev-vdW-DF2 starts from that. At the charge 0 the same atoms were 1.2 eV lower as another defect, in HSE06, which isn't counted.", "screened hybrid": 0.84, "r²SCAN+rVV10": 0.8, "rev-vdW-DF2": 0.72}, {"member": "Co_ad", "note": "HSE06's gap is 1.57 eV. In HSE06 and the screened hybrid the perfect sheet's own level for trapped electrons is deeper than this one or within 0.2 eV of it, so in this step the defect holds them little better, if at all. At the charge 0, r²SCAN+rVV10 has another shape or spin than HSE06, and rev-vdW-DF2 starts from that. At the charge -1, r²SCAN+rVV10 has another shape or spin than HSE06, and rev-vdW-DF2 starts from that. At the charge 0 the same atoms were 0.7 eV lower as another defect, in HSE06, which isn't counted.", "HSE06": 0.69, "screened hybrid": 0.77, "r²SCAN+rVV10": 0.69, "rev-vdW-DF2": 0.33}, {"member": "Ni_ad", "note": "No such level was found in or near the gap."}, {"member": "Cu_ad", "note": "HSE06's gap is 1.57 eV. In the screened hybrid the perfect sheet's own level for trapped electrons is deeper than this one or within 0.2 eV of it, so in this step the defect holds them little better, if at all. At the charge 0 the same atoms were 0.4 eV lower as another defect, in r²SCAN+rVV10, which isn't counted.", "HSE06": 0.64, "screened hybrid": 0.77, "r²SCAN+rVV10": 0.76, "rev-vdW-DF2": 0.75}, {"member": "Zn_ad", "note": "No such level was found in or near the gap."}, {"member": "Ga_ad", "note": "HSE06's gap is 1.57 eV. In HSE06 and the screened hybrid the perfect sheet's own level for trapped electrons is deeper than this one or within 0.2 eV of it, so in this step the defect holds them little better, if at all.", "HSE06": 0.7, "screened hybrid": 0.77, "r²SCAN+rVV10": 0.77, "rev-vdW-DF2": 0.83}, {"member": "Ge_ad", "note": "HSE06's gap is 1.57 eV. In HSE06 and the screened hybrid the perfect sheet's own level for trapped electrons is deeper than this one or within 0.2 eV of it, so in this step the defect holds them little better, if at all.", "HSE06": 0.78, "screened hybrid": 0.87, "r²SCAN+rVV10": 0.82}, {"member": "As_ad", "note": "HSE06's gap is 1.57 eV.", "HSE06": 0.62, "screened hybrid": 0.57, "r²SCAN+rVV10": 0.54, "rev-vdW-DF2": 0.39}, {"member": "Se_ad", "note": "HSE06's gap is 1.57 eV. In HSE06 and the screened hybrid the perfect sheet's own level for trapped electrons is deeper than this one or within 0.2 eV of it, so in this step the defect holds them little better, if at all.", "HSE06": 0.72, "screened hybrid": 0.81, "r²SCAN+rVV10": 0.78}, {"member": "Br_ad", "note": "HSE06's gap is 1.57 eV.", "HSE06": -0.11, "screened hybrid": -0.1, "r²SCAN+rVV10": -0.08, "rev-vdW-DF2": -0.15}, {"member": "Rb_ad", "note": "HSE06's gap is 1.57 eV. In HSE06 and the screened hybrid the perfect sheet's own level for trapped electrons is deeper than this one or within 0.2 eV of it, so in this step the defect holds them little better, if at all. In r²SCAN+rVV10, rev-vdW-DF2 and r²SCAN+rVV10 with spin–orbit coupling a carrier spreads over the cell, unlike in HSE06. At the charge -1, r²SCAN+rVV10 has another shape or spin than HSE06, and rev-vdW-DF2 starts from that.", "HSE06": 0.81, "screened hybrid": 0.9, "r²SCAN+rVV10": 0.86, "rev-vdW-DF2": 0.91}, {"member": "Sr_ad", "note": "HSE06's gap is 1.57 eV. In HSE06 and the screened hybrid the perfect sheet's own level for trapped electrons is deeper than this one or within 0.2 eV of it, so in this step the defect holds them little better, if at all.", "HSE06": 0.8, "screened hybrid": 0.81, "r²SCAN+rVV10": 0.81, "rev-vdW-DF2": 0.84}, {"member": "Y_ad", "note": "HSE06's gap is 1.57 eV. In HSE06 and the screened hybrid the perfect sheet's own level for trapped electrons is deeper than this one or within 0.2 eV of it, so in this step the defect holds them little better, if at all. At the charge 0, r²SCAN+rVV10 has another shape or spin than HSE06, and rev-vdW-DF2 starts from that. At the charge -1, r²SCAN+rVV10 has another shape or spin than HSE06, and rev-vdW-DF2 starts from that.", "HSE06": 0.69, "screened hybrid": 0.76, "r²SCAN+rVV10": 0.78, "rev-vdW-DF2": 0.85}, {"member": "Zr_ad", "note": "HSE06's gap is 1.57 eV. At the charge -1, r²SCAN+rVV10 has another shape or spin than HSE06, and rev-vdW-DF2 starts from that. At the charge 0 the same atoms were 3.4 eV lower as another defect, in HSE06, which isn't counted. At the charge -1 the same atoms were 2.1 eV lower as another defect, in HSE06, which isn't counted.", "HSE06": 0.61, "screened hybrid": 0.61, "r²SCAN+rVV10": 0.62, "rev-vdW-DF2": 0.51}, {"member": "Nb_ad", "note": "HSE06's gap is 1.57 eV. In HSE06 and the screened hybrid the perfect sheet's own level for trapped electrons is deeper than this one or within 0.2 eV of it, so in this step the defect holds them little better, if at all. At the charge 0 the same atoms were 3.2 eV lower as another defect, in HSE06, which isn't counted.", "HSE06": 0.7, "screened hybrid": 0.81, "r²SCAN+rVV10": 0.78}, {"member": "Mo_ad", "note": "HSE06's gap is 1.57 eV. In HSE06 and the screened hybrid the perfect sheet's own level for trapped electrons is deeper than this one or within 0.2 eV of it, so in this step the defect holds them little better, if at all. At the charge 0 the same atoms were 2.7 eV lower as another defect, in HSE06, which isn't counted.", "HSE06": 0.7, "screened hybrid": 0.86, "r²SCAN+rVV10": 0.83, "rev-vdW-DF2": 0.78}, {"member": "Ru_ad", "note": "HSE06's gap is 1.57 eV. At the charge 0 the same atoms were 1.2 eV lower as another defect, in HSE06, which isn't counted. At the charge -1 the same atoms were 1.0 eV lower as another defect, in r²SCAN+rVV10's rough search, which isn't counted.", "HSE06": 0.61, "screened hybrid": 0.55, "r²SCAN+rVV10": 0.49, "rev-vdW-DF2": 0.33}, {"member": "Rh_ad", "note": "HSE06's gap is 1.57 eV. At the charge 0 the same atoms were 0.3 eV lower as another defect, in HSE06, which isn't counted.", "HSE06": 0.19, "screened hybrid": 0.11, "r²SCAN+rVV10": 0.08}, {"member": "Pd_ad", "note": "No such level was found in or near the gap."}, {"member": "Cd_ad", "note": "No such level was found in or near the gap."}, {"member": "In_ad", "note": "HSE06's gap is 1.57 eV. In HSE06 and the screened hybrid the perfect sheet's own level for trapped electrons is deeper than this one or within 0.2 eV of it, so in this step the defect holds them little better, if at all.", "HSE06": 0.72, "screened hybrid": 0.81, "r²SCAN+rVV10": 0.81, "rev-vdW-DF2": 0.84}, {"member": "Sn_ad", "note": "HSE06's gap is 1.57 eV. In HSE06 and the screened hybrid the perfect sheet's own level for trapped electrons is deeper than this one or within 0.2 eV of it, so in this step the defect holds them little better, if at all. At the charge -1, r²SCAN+rVV10 has another shape or spin than HSE06, and rev-vdW-DF2 starts from that. At the charge -1 the carrier is lower when spread over the cell in r²SCAN+rVV10, where a higher state that holds it is counted.", "HSE06": 0.79, "screened hybrid": 0.88, "r²SCAN+rVV10": 0.84, "rev-vdW-DF2": 0.78}, {"member": "Sb_ad", "note": "HSE06's gap is 1.57 eV. In HSE06 the perfect sheet's own level for trapped electrons is deeper than this one or within 0.2 eV of it, so in this step the defect holds them little better, if at all.", "HSE06": 0.69, "screened hybrid": 0.66, "r²SCAN+rVV10": 0.62, "rev-vdW-DF2": 0.46}, {"member": "Te_ad", "note": "HSE06's gap is 1.57 eV. In HSE06 and the screened hybrid the perfect sheet's own level for trapped electrons is deeper than this one or within 0.2 eV of it, so in this step the defect holds them little better, if at all.", "HSE06": 0.73, "screened hybrid": 0.82, "r²SCAN+rVV10": 0.79}, {"member": "I_ad", "note": "HSE06's gap is 1.57 eV.", "HSE06": 0.01, "screened hybrid": 0.03, "r²SCAN+rVV10": 0.04, "rev-vdW-DF2": -0.05}, {"member": "Cs_ad", "note": "HSE06's gap is 1.57 eV. In HSE06 and the screened hybrid the perfect sheet's own level for trapped electrons is deeper than this one or within 0.2 eV of it, so in this step the defect holds them little better, if at all. In r²SCAN+rVV10 and r²SCAN+rVV10 with spin–orbit coupling a carrier spreads over the cell, unlike in HSE06. At the charge -1, r²SCAN+rVV10 has another shape or spin than HSE06, and rev-vdW-DF2 starts from that.", "HSE06": 0.82, "screened hybrid": 0.91, "r²SCAN+rVV10": 0.87}, {"member": "Ba_ad", "note": "HSE06's gap is 1.57 eV.", "HSE06": 0.61, "screened hybrid": 0.72, "r²SCAN+rVV10": 0.69, "rev-vdW-DF2": 0.83}, {"member": "La_ad", "note": "HSE06's gap is 1.57 eV. In HSE06 and the screened hybrid the perfect sheet's own level for trapped electrons is deeper than this one or within 0.2 eV of it, so in this step the defect holds them little better, if at all.", "HSE06": 0.74, "screened hybrid": 0.87, "r²SCAN+rVV10": 0.8, "rev-vdW-DF2": 0.81}, {"member": "Lu_ad", "note": "HSE06's gap is 1.57 eV. In HSE06 and the screened hybrid the perfect sheet's own level for trapped electrons is deeper than this one or within 0.2 eV of it, so in this step the defect holds them little better, if at all.", "HSE06": 0.66, "screened hybrid": 0.73, "r²SCAN+rVV10": 0.71, "rev-vdW-DF2": 0.75}, {"member": "Hf_ad", "note": "HSE06's gap is 1.57 eV. In HSE06 and the screened hybrid the perfect sheet's own level for trapped electrons is deeper than this one or within 0.2 eV of it, so in this step the defect holds them little better, if at all. At the charge 0 the same atoms were 4.0 eV lower as another defect, in HSE06, which isn't counted. At the charge -1 the same atoms were 3.9 eV lower as another defect, in r²SCAN+rVV10's rough search, which isn't counted.", "HSE06": 0.69, "screened hybrid": 0.78, "r²SCAN+rVV10": 0.76, "rev-vdW-DF2": 0.73}, {"member": "Ta_ad", "note": "HSE06's gap is 1.57 eV. In HSE06 and the screened hybrid the perfect sheet's own level for trapped electrons is deeper than this one or within 0.2 eV of it, so in this step the defect holds them little better, if at all. At the charge 0 the same atoms were 4.2 eV lower as another defect, in HSE06, which isn't counted.", "HSE06": 0.84, "screened hybrid": 0.84, "r²SCAN+rVV10": 0.8, "rev-vdW-DF2": 0.72}, {"member": "W_ad", "note": "HSE06's gap is 1.57 eV. In HSE06 and the screened hybrid the perfect sheet's own level for trapped electrons is deeper than this one or within 0.2 eV of it, so in this step the defect holds them little better, if at all. At the charge 0 the same atoms were 4.1 eV lower as another defect, in HSE06, which isn't counted. At the charge -1 the same atoms were 3.6 eV lower as another defect, in r²SCAN+rVV10, which isn't counted.", "HSE06": 0.74, "screened hybrid": 0.83, "r²SCAN+rVV10": 0.81, "rev-vdW-DF2": 0.73}, {"member": "Re_ad", "note": "HSE06's gap is 1.57 eV. At the charge 0 the same atoms were 3.4 eV lower as another defect, in HSE06, which isn't counted. At the charge -1 the same atoms were 2.9 eV lower as another defect, in HSE06, which isn't counted.", "HSE06": 0.53, "screened hybrid": 0.49, "r²SCAN+rVV10": 0.46, "rev-vdW-DF2": 0.32}, {"member": "Os_ad", "note": "HSE06's gap is 1.57 eV. At the charge 0 the same atoms were 2.6 eV lower as another defect, in HSE06, which isn't counted. At the charge -1 the same atoms were 2.1 eV lower as another defect, in r²SCAN+rVV10's rough search, which isn't counted.", "HSE06": 0.56, "screened hybrid": 0.53, "r²SCAN+rVV10": 0.49, "rev-vdW-DF2": 0.36}, {"member": "Ir_ad", "note": "HSE06's gap is 1.57 eV. At the charge 0 the same atoms were 1.0 eV lower as another defect, in HSE06, which isn't counted.", "HSE06": 0.16, "screened hybrid": 0.14, "r²SCAN+rVV10": 0.11, "rev-vdW-DF2": 0.05}, {"member": "Pt_ad", "note": "HSE06's gap is 1.57 eV. In HSE06 and the screened hybrid the perfect sheet's own level for trapped electrons is deeper than this one or within 0.2 eV of it, so in this step the defect holds them little better, if at all. At the charge -1 the carrier is lower when spread over the cell in r²SCAN+rVV10, where a higher state that holds it is counted. At the charge 0 the same atoms were 0.1 eV lower as another defect, in HSE06, which isn't counted.", "HSE06": 0.89, "screened hybrid": 0.89, "r²SCAN+rVV10": 0.86, "rev-vdW-DF2": 0.84}, {"member": "Au_ad", "note": "HSE06's gap is 1.57 eV.", "HSE06": 0.51, "screened hybrid": 0.45, "r²SCAN+rVV10": 0.42, "rev-vdW-DF2": 0.3}, {"member": "Tl_ad", "note": "HSE06's gap is 1.57 eV. In HSE06 and the screened hybrid the perfect sheet's own level for trapped electrons is deeper than this one or within 0.2 eV of it, so in this step the defect holds them little better, if at all. At the charge -1 the carrier is lower when spread over the cell in r²SCAN+rVV10, where a higher state that holds it is counted.", "HSE06": 0.78, "screened hybrid": 0.86, "r²SCAN+rVV10": 0.94, "rev-vdW-DF2": 0.82}, {"member": "Pb_ad", "note": "HSE06's gap is 1.57 eV. In HSE06 and the screened hybrid the perfect sheet's own level for trapped electrons is deeper than this one or within 0.2 eV of it, so in this step the defect holds them little better, if at all. At the charge -1, r²SCAN+rVV10 has another shape or spin than HSE06, and rev-vdW-DF2 starts from that. At the charge -1 the carrier is lower when spread over the cell in r²SCAN+rVV10, where a higher state that holds it is counted.", "HSE06": 0.8, "screened hybrid": 0.89, "r²SCAN+rVV10": 0.85, "rev-vdW-DF2": 0.79}, {"member": "Bi_ad", "note": "HSE06's gap is 1.57 eV. In HSE06 and the screened hybrid the perfect sheet's own level for trapped electrons is deeper than this one or within 0.2 eV of it, so in this step the defect holds them little better, if at all.", "HSE06": 0.86, "screened hybrid": 0.9, "r²SCAN+rVV10": 0.81, "rev-vdW-DF2": 0.44}]}]}